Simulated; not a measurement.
{"formula": "RbSi3BO8", "space_group": "C2", "property": "band gap", "method": {"name": "HSE06, without phonons or spin–orbit coupling, but for the values that name the coupling", "program": "dft"}, "notes": ["Coordinates of k are in the reciprocal axes of the conventional cell."], "structure": {"cell": {"a": 8.672, "b": 12.394, "c": 6.905, "beta": 115.72}, "sites": [["Rb", "4c", 0.1882, 0, 0.8412], ["Si", "4c", 0.0085, 0.3219, 0.2342], ["Si", "4c", 0.0215, 0.7145, 0.2322], ["Si", "4c", 0.2305, 0.1278, 0.3432], ["B", "4c", 0.238, 0.8924, 0.3468], ["O", "2a", 0, 0.3587, 0], ["O", "2a", 0, 0.6737, 0], ["O", "4c", 0.0485, 0.1915, 0.2619], ["O", "4c", 0.0716, 0.8381, 0.2874], ["O", "4c", 0.1607, 0.6897, 0.7638], ["O", "4c", 0.1607, 0.3887, 0.4188], ["O", "4c", 0.1677, 0.6345, 0.3976], ["O", "4c", 0.1761, 0.3425, 0.7722], ["O", "4c", 0.1923, 0.0051, 0.2716]], "relaxed_in": "r²SCAN", "starting_structure": "a guess, made by putting other elements into another crystal's structure, and relaxing or resizing it with learned potentials"}, "values": {"band_gap_eV": 7.04, "gap_type": "indirect", "valence_top_at": "zone-boundary point k = (0.5, 0.5, −0.5)", "conduction_bottom_at": "Γ", "least_direct_gap_eV": 7.17, "least_direct_gap_at": "Γ", "band_gap_with_spin_orbit_eV": 7.04}, "ground_state": {"method": "r²SCAN", "program": "dft", "energy_above_hull_meV_per_atom": 1, "band_gap_eV": 5.88, "magnetic_order": "none"}, "notes_on_the_results": {"notes": ["Spin–orbit coupling doesn't change the gap in r²SCAN on this structure, and so is taken not to change HSE06's."], "on_the_method": {"known_error": "In our tests on 19 crystals other than halides to which it gave over 6 eV, HSE06 missed the measured gap, mostly an edge of absorption, by 0.65 eV on average, and was usually too narrow."}}, "run_times": {"this_property": ["HSE06 single point with band energies (26 atoms, 3×3×3 k-mesh, bands at 6 k-points): 28 s on 16 vCPUs (AMD EPYC).", "r²SCAN+SOC single point with band energies (26 atoms, 36 k-points, with a search for the band edges over many further k-points): 63 s on 16 vCPUs (AMD EPYC).", "Together these used 24 vCPU-minutes.", "Of these, the runs added for a study of the band edges with spin–orbit coupling (methods run: r²SCAN+SOC) used 17 vCPU-minutes.", "A calculation may also rest on runs that weren't added for it."]}}